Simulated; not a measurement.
{"formula": "Ba8AgN2", "space_group": "C2/m", "property": "electric field gradients and quadrupole couplings", "method": {"name": "r²SCAN+rVV10", "program": "dft", "known_error": "In our tests on 74 crystals, none a known magnet or with a U, 83 quadrupole couplings lay typically 10% from the measured ones, but small ones can be far off, and in four salts with nearly degenerate d orbitals Fe's Mössbauer splittings were mostly 1.6 to 3 times too large."}, "notes": ["The gradients are those of the magnetic state, whose order, uneven filling of the orbitals or slight distortion can give a site a gradient or an asymmetry that the structure's symmetry forbids.", "The remaining notes are on the crystal's structure and ground state.", "r²SCAN+rVV10 can give a metal moments that are too large, or that the real one lacks, and can choose the wrong order."], "caution": "Some of these results are doubtful; see the notes after them.", "values": {"sites": null}, "structure": {"cell": {"a": 14.5, "b": 10.766, "c": 7.378, "beta": 91.26}, "sites": [["Ba", "4i", 0.18, 0, 0.306], ["Ba", "4i", 0.3609, 0, 0.7458], ["Ba", "8j", 0.1191, 0.1921, 0.7493], ["Ag", "2a", 0, 0, 0], ["N", "4i", 0.1979, 0, 0.6427]], "relaxed_in": "r²SCAN+rVV10", "starting_structure": "a calculated one from the Alexandria database"}, "ground_state": {"method": "r²SCAN+rVV10", "program": "dft", "energy_above_hull_meV_per_atom": 56, "magnetic_order": "ferromagnetic", "kind_of_order_is_decided_in_this_method": false}, "notes_on_the_results": {"notes": ["The gradients are for atoms at rest. Vzz is the tensor's principal value of largest size, in 10²¹ V/m², and η its asymmetry. C_Q is the size of eQVzz/h, for ¹⁴N, which has spin 1 and Q = +20.44 mb (Stone, IAEA, INDC(NDS)-0833, 2021). A site's number counts its element's sites in the structure's order. None is given as a value, since a gradient at N didn't settle.", "The gradient at N didn't settle, since its Vzz of about +0.44 changes by 0.18 on a coarser mesh of k-points.", "Vzz at other sites: Ba1 −18.0, Ba2 −15.7, Ba3 −15.8, Ag +7.12. Vzz at Ag is unsure, since it changes much with the k-points.", "At another element's site that isn't called unsure, a coarser mesh of k-points may change the gradient by up to a quarter, or by 0.04 × 10²¹ V/m² where it is small.", "The remaining notes are on the crystal's structure and ground state.", "The crystal's relaxation moved far from the starting structure.", "The magnetic order is undecided, since no order with opposed spins was tried."]}, "run_times": {"this_property": ["r²SCAN+rVV10 single point with electric field gradients, 2 runs (11 atoms, spin-polarised): 7.3 min (360 k-points) and 12 min (180 k-points) on 16 vCPUs (AMD EPYC)."]}}